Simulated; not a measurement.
{"formula": "CaPt6B4", "space_group": "P-3m1", "property": "plasma frequency and Fermi velocity", "method": {"name": "r²SCAN", "program": "The DFT code and BoltzTraP2 26.3.1", "known_error": "In our tests on 28 metals, its plasma frequencies missed the measured ones by 13% in the median and were mostly too high, most of all in the magnets Fe and FeSn, at 1.7 and 2.6 times the measured."}, "notes": ["BoltzTraP2 interpolated the bands from 395 irreducible k-points. The sums over the Fermi surface are at 300 K, without spin–orbit coupling. The plasma frequency is Drude's, unscreened. All electrons are taken to have one mean free path λ, which isn't calculated. Correlations that make electrons heavier are left out."], "structure": {"cell": {"a": 6.09, "c": 5.302}, "sites": [["Ca", "1a", 0, 0, 0], ["Pt", "6i", 0.4833, 0.5167, 0.2504], ["B", "2d", "1/3", "2/3", 0.5694], ["B", "2d", "1/3", "2/3", 0.9283]], "relaxed_in": "r²SCAN", "starting_structure": "a calculated one from the Materials Project"}, "values": {"plasma_frequency_eV": 4.29, "rms_fermi_velocity_1e5_m_per_s": 6.23, "resistivity_times_mean_free_path_1e-16_ohm_m2": 17.6, "lowest_plasma_frequency_eV": 3.96, "highest_plasma_frequency_eV": 4.45, "resistivity_times_mean_free_path_along_best_axis_1e-16_ohm_m2": 17.0, "resistivity_times_mean_free_path_along_worst_axis_1e-16_ohm_m2": 18.9}, "ground_state": {"method": "r²SCAN", "program": "dft", "energy_above_hull_meV_per_atom": 84, "magnetic_order": "none"}, "notes_on_the_results": {"notes": ["The plasma frequency is 4.45 eV in the ab plane and 3.96 along c, with a root mean square of 4.29. On their own k-mesh, these sums have 0.28 states per eV and atom at the Fermi level.", "The resistivity times λ is 17.0 × 10⁻¹⁶ Ω m² in the ab plane and 18.9 along c, with a harmonic mean of 17.6."]}, "run_times": {"this_property": ["r²SCAN single point with band energies, 5 runs (11 atoms, 384 k-points): from 6 s (bands at 70 k-points) to 25 s (bands at 320 k-points) on 16 vCPUs, summing to 67 s.", "BoltzTraP2, band interpolation and Boltzmann transport, 3 runs (11 atoms, 6 bands): from 7 s (70 irreducible k-points) to 7 s (395 irreducible k-points) on 4 vCPUs (AMD EPYC), summing to 21 s.", "Together these used 19 vCPU-minutes."]}}